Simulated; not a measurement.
{"formula": "BaFe2(P2O7)F2", "space_group": "Pmmn", "property": "surface energy and band edges", "of": {"face": "(0 1 0)", "termination": "half a plane of Fe, with O at 0.56 Å beneath it as cut"}, "method": {"name": "r²SCAN+U (U = 2.5 eV on Fe) on a slab, with HSE06 for the band edges that are marked so", "program": "dft", "known_error": "Magnets with a gap are untested, and on ten faces of other crystals ionisation energies were on average 0.8 eV too low in r²SCAN and 0.4 eV off in HSE06, and up to 1.7 and 1.1 too low. No slab in those tests had a U."}, "notes": ["Those differ slightly, which adds to the error of any difference between the runs, and can by itself fail a check.", "The slab was started in the crystal's magnetic order, and no other was tried at the face.", "The band edges are the crystal's own, and leave out the face's states in the gap.", "The moments are sizes, for each element's outermost atoms, however deep those lie. Each is within a sphere whose radius is about 0.4 of its atom's shortest bond, so a change in that bond at the face changes the value by that alone.", "The cut leaves half of one plane on each side, and a face that ends in a whole plane can have very different values.", "The cut breaks 12.6 Fe–O (2.03 to 2.15 Å) and 6.3 Fe–F (2.27 Å) bonds per nm², for the two new faces together.", "The slab is bare and stoichiometric. A learned potential (PET-OMat) chose its cut and starting positions, from which r²SCAN+U relaxed it, with its middle held. A reconstruction may have been missed.", "The remaining notes are on the crystal's structure and ground state.", "In our tests on oxides, the gap in r²SCAN with a U missed measured ones by 0.5 eV on average, and was about as often too wide as too narrow.", "r²SCAN+U can choose the wrong magnetic order, or give one to a crystal that really has none."], "caution": "Some of these results are doubtful; see the notes after them.", "structure": {"origin_choice": 2, "cell": {"a": 6.888, "b": 11.848, "c": 4.595}, "sites": [["Ba", "2a", 0.25, 0.25, 0.3913], ["Fe", "4c", 0, 0, 0], ["P", "4e", 0.25, 0.6257, 0.5134], ["O", "2b", 0.25, 0.75, 0.3702], ["O", "4e", 0.25, 0.5476, 0.2521], ["O", "8g", 0.0657, 0.6167, 0.6925], ["F", "4e", 0.25, 0.1135, 0.8688]], "relaxed_in": "r²SCAN+U (U = 2.5 eV on Fe)", "starting_structure": "a measured one from the Crystallography Open Database", "slab": {"atoms": 112, "thickness_A": 23.7, "surface_cell": {"a": 6.89, "b": 9.19, "gamma": 90.0}}}, "values": {"surface_energy_J_per_m2": 0.9, "ionisation_energy_eV": 5.34, "electron_affinity_eV": 1.85, "ionisation_energy_hse06_eV": 5.53, "electron_affinity_hse06_eV": 1.39, "gap_at_face_eV": 2.98, "empty_surface_states_below_conduction_bottom_eV": 0.51, "tensile_surface_stress_averaged_over_directions_N_per_m": -0.6, "outer_atoms_move_out_from_slab_middle_A": {"Fe": -0.74}, "moment_within_spheres_of_topmost_atoms_μB": {"Fe": 3.33}, "their_moment_within_spheres_in_the_crystal_μB": {"Fe": 3.45}}, "ground_state": {"method": "r²SCAN+U", "program": "dft", "energy_above_hull_meV_per_atom": 0, "magnetic_order": "antiferromagnetic"}, "notes_on_the_results": {"notes": ["In HSE06 the crystal and the slab may have their open shells in different states, so its band edges are less sure.", "In the slab's middle, the orbitals that have a U started from the crystal's own filling. Near its faces they went on from a thinner slab's, which had started from that too. The free atoms were slightly shaken. Some or all of the outer Fe ions ended in another filling than the crystal's. The outer ions' other fillings weren't searched, and one may lie lower."]}, "run_times": {"this_property": ["The learned potential PET-OMat, first guess at the structure, which DFT may not use (56 atoms): 12 s on 4 vCPUs (Intel Xeon).", "The learned potential PET-OMat, screening and relaxations of candidate slabs, 5 runs: from 15 s (at most 96 atoms) to 24 min (at most 200 atoms, 10 faces) on 16 vCPUs, summing to 36 min.", "r²SCAN+U relaxation in a fixed cell, 8 runs (spin-polarised): from 2.9 min (56 atoms, 24 k-points, 6 steps) to 17 min (112 atoms, 4 k-points, cell with vacuum, 12 steps) on 16 vCPUs, summing to 75 min.", "r²SCAN+U relaxation in a fixed cell (168 atoms, 6 k-points, spin-polarised, cell with vacuum, 8 steps): 12 min on 32 vCPUs (AMD EPYC).", "r²SCAN+U single point, 12 runs (spin-polarised): from 23 s (56 atoms, 3×3×3 k-mesh) to 8.0 min (168 atoms, 6 k-points, cell with vacuum) on 16 vCPUs (AMD EPYC), summing to 34 min.", "r²SCAN+U single point with band energies, 5 runs (spin-polarised): from 19 s (56 atoms, 12 k-points, bands at 1 k-point) to 16 min (168 atoms, 6 k-points, bands at 17 k-points, cell with vacuum) on 16 vCPUs (AMD EPYC), summing to 38 min.", "HSE06 single point (56 atoms, 8 k-points, spin-polarised): 64 s on 32 vCPUs (AMD EPYC).", "HSE06 single point, with its SCF unconverged, 3 runs (112 atoms, spin-polarised, cell with vacuum): from 16 min to 80 min (both of those: 2 k-points) on 32 vCPUs, summing to 2.3 h.", "HSE06 single point (56 atoms, 4 k-points, spin-polarised, cell with vacuum): 94 min on 16 vCPUs (AMD EPYC).", "HSE06 single point (112 atoms, 4 k-points, spin-polarised, cell with vacuum): 5.5 h on 32 vCPUs (AMD EPYC).", "Together these used 330 vCPU-hours.", "These runs were for 3 cuts of its faces together."]}}